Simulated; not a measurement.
{"subject": "a clean grain boundary", "material": "Al (fcc)", "boundary": "Σ57 (871)[-111] symmetric tilt boundary", "method": "Plane-wave PAW DFT in our DFT code, at 0 K, without vibrations or spin–orbit coupling. The cell is a periodic bicrystal of 150 atoms, with two equivalent boundaries about 14 Å apart. r²SCAN relaxed its atoms (to 0.01 eV/Å, from a shaken start in place of the program's test for saddles) and its third vector, with the other two held at r²SCAN's bulk lattice. The boundary's energy is the bicrystal's excess over the perfect crystal, on the same k-points in the plane. The work of separation is the energy to part one boundary into two faces in the same repeat, so it has no plastic work and no larger reconstruction. The faces are as the cut leaves them, and may keep part of the boundary. r²SCAN relaxed the faces on a coarser mesh, and their energy is on the bicrystal's. The values in PBEsol and RPBE are single points on r²SCAN's structures, scaled evenly to each method's own bulk volume. The bicrystal's mesh has 48 k-points, a Gaussian smearing of 0.15 eV is extrapolated to none, and the smooth cutoff's middle is 450 eV in r²SCAN, 450 eV in PBEsol and 450 eV in RPBE. The search for lower electronic states was on for these energies.", "search": "Potentials only proposed the structures. 11,418 trials, many with annealing, varied the grains' slide and the boundary's number of atoms, in one coincidence cell alone. Most ran on the learned potential NEP89, and the learned potential PET-MAD ranked the best. The first two searches, which were independent, did not end on the same energy. r²SCAN relaxed 4 candidates, and this is the lowest that ended soundly, or the simplest within 0.003 J/m² plus 0.7% of it. The cut is the weakest that the potential found among 115 flat and wavy ones, with the two weakest compared in r²SCAN.", "lab_check": "This sort missed its lab check, of clean boundaries in metals. The median of three of our higher-energy boundaries stood for a polycrystal. The energies were measured hot, and ours are at 0 K. Works of separation are unchecked.", "our_tests": "These are of samples from all our crystals. Of 62 boundaries searched again, about three times as long and from other seeds, 4 fell by 3 to 5% in energy and no other by over 1%. In 30, grains 1.7 times as thick changed the energy by 1.3% on average (at most 6.5%), and the excess volume by 0.03 Å (10% of its mean). Relaxing 13 again, with no symmetry and the program's own tolerances and test for saddles, left 12 within 0.5%, while one grain of the other transformed. On six, VASP's r²SCAN was within 3% of our DFT code's in the work of separation, and in the energy within 4%, or 0.003 J/m² for a twin of 0.02.", "doubts": ["Some of these results are doubtful; see the notes after them."], "geometry": {"relation": "The upper grain is the lower one turned by 180° about the boundary's normal.", "disorientation_deg": 13.2, "lower_grain's_directions": {"x": "[-111]", "y": "[2-35]"}, "r²SCAN_lattice_constants_A": [3.995, 3.995, 3.995], "in_series": ["symmetric tilt about [-111], at 13.2° (the tilt angle, which is 0° on (110))"]}, "boundary_energy_J_m2": {"r²SCAN": 0.471, "PBEsol": 0.388, "RPBE": 0.346}, "work_of_separation_J_m2": {"r²SCAN": 1.8, "PBEsol": 1.97, "RPBE": 1.51}, "agreement": "The methods agree on the sign of the boundary's energy, and span 27% of r²SCAN's value. The methods agree on the sign of the work of separation, and span 26% of r²SCAN's value.", "r²SCAN_plain_faces": {"about": "r²SCAN relaxed the perfect crystal's slab, 14 Å thick or more and in its smallest repeat, at the flat cut on this plane that the potential found weakest. Where the grains' planes differ, it's the mean of their two slabs. The work to those faces is the work of that cleaving less the boundary's energy.", "work_of_cleaving_the_perfect_crystal_J_m2": 2.25, "work_of_separation_to_those_faces_J_m2": 1.78}, "r²SCAN_form": {"about": "A bond joins atoms within 3.41 Å. An atom is disturbed if its nearest shells, of twelve or more atoms, lie, as a root mean square, over a tenth of the shortest bond from their places in either grain. A hole's radius is the distance from its middle to the nearest nucleus. Counts are for one boundary.", "excess_volume_A3_per_A2": 0.26, "repeat_in_coincidence_cells": 1, "repeat's_area_A2": 85.2, "the_boundary's_plane_is": "a mirror", "disturbed_atoms_per_nm2": 18.8, "net_bonds_missing_per_nm2": 5.9, "bonds_cut_in_separation_per_nm2": 50.5, "shortest_distances_A": {"bicrystal": {"Al–Al": 2.59}, "bulk": {"Al–Al": 2.82}}, "roomiest_hole's_radius_A": {"bicrystal": 2.17, "bulk": 2.0}}, "r²SCAN_sites": {"about": "The 12 most disturbed of the boundary's unlike sites, and then the bulk's.", "columns": ["element", "height_over_the_boundary_A", "in_each_repeat", "bonds", "shortest_bond_A", "mean_bond_A", "voronoi_volume_A3"], "rows": [["Al", 0.0, 1, 11, 2.59, 2.84, 16.4], ["Al", 0.0, 1, 11, 2.73, 2.96, 19.1], ["Al", 1.32, 2, 11, 2.64, 2.78, 15.7], ["Al", 0.0, 1, 11, 2.7, 2.77, 15.6], ["Al", 2.59, 2, 10, 2.59, 2.76, 16.3], ["Al", 0.0, 1, 11, 2.66, 2.9, 17.8], ["Al", 1.69, 2, 13, 2.68, 2.98, 17.5], ["Al", 2.7, 2, 11, 2.7, 2.78, 15.9], ["Al", 3.36, 2, 12, 2.73, 2.93, 17.6], ["Al", 0.0, 1, 12, 2.83, 2.88, 16.9], ["Al", 0.0, 1, 12, 2.83, 2.86, 16.5], ["Al", 0.0, 1, 12, 2.78, 2.81, 15.7], ["Al", "bulk", null, 12, 2.82, 2.82, 15.9]]}, "r²SCAN_other_forms": [{"repeat_in_coincidence_cells": 1, "boundary_energy_J_m2": 0.477, "excess_volume_A3_per_A2": 0.29}], "r²SCAN_structure": {"about": "The relaxed bicrystal, in Cartesian Å. One boundary lies at z = 14.29, and the other at about 0.", "cell": [[6.919, 0.0, 0.0], [0.0, 12.312, 0.0], [0.0, 0.0, 28.587]], "atoms": ["Al 4.63 5.93 0.00", "Al 0.03 4.30 0.00", "Al 2.31 7.57 0.00", "Al 6.91 9.20 0.00", "Al 2.39 2.66 0.00", "Al 2.03 12.27 0.00", "Al 4.68 1.04 0.00", "Al 4.51 10.70 0.00", "Al 0.12 1.81 1.32", "Al 4.66 3.45 1.38", "Al 2.33 5.08 1.40", "Al 0.01 6.71 1.43", "Al 4.61 8.33 1.49", "Al 2.27 9.95 1.58", "Al 6.78 11.47 1.69", "Al 4.67 0.92 2.59", "Al 2.37 2.55 2.70", "Al 0.03 4.18 2.78", "Al 4.63 5.80 2.85", "Al 2.31 7.43 2.91", "Al 6.91 9.02 3.01", "Al 4.56 10.60 3.17", "Al 2.22 12.21 3.36", "Al 0.05 1.60 3.98", "Al 4.65 3.24 4.13", "Al 2.33 4.86 4.21", "Al 0.01 6.48 4.30", "Al 4.61 8.09 4.41", "Al 2.28 9.69 4.54", "Al 6.88 11.29 4.73", "Al 4.63 0.63 5.24", "Al 2.34 2.26 5.42", "Al 0.02 3.89 5.57", "Al 4.62 5.51 5.68", "Al 2.31 7.13 5.78", "Al 6.90 8.74 5.91", "Al 4.58 10.35 6.07", "Al 2.28 11.96 6.28", "Al 0.03 1.30 6.72", "Al 4.64 2.92 6.91", "Al 2.32 4.54 7.03", "Al 0.00 6.16 7.15", "Al 4.60 7.78 7.27", "Al 2.28 9.39 7.39", "Al 6.89 11.01 7.57", "Al 4.64 0.35 8.02", "Al 2.33 1.97 8.22", "Al 0.02 3.57 8.39", "Al 4.61 5.18 8.51", "Al 2.30 6.80 8.61", "Al 6.89 8.42 8.73", "Al 4.57 10.05 8.87", "Al 2.29 11.69 9.06", "Al 0.04 1.02 9.57", "Al 4.64 2.62 9.75", "Al 2.31 4.23 9.88", "Al 6.91 5.83 9.99", "Al 4.59 7.45 10.08", "Al 2.27 9.08 10.16", "Al 6.87 10.72 10.31", "Al 4.70 0.10 10.93", "Al 2.36 1.71 11.12", "Al 0.01 3.29 11.28", "Al 4.60 4.89 11.39", "Al 2.29 6.51 11.45", "Al 6.89 8.13 11.51", "Al 4.55 9.77 11.60", "Al 2.25 11.39 11.70", "Al 0.14 0.84 12.60", "Al 4.65 2.36 12.72", "Al 2.31 3.98 12.81", "Al 6.91 5.60 12.86", "Al 4.59 7.23 12.89", "Al 2.25 8.86 12.92", "Al 6.80 10.50 12.97", "Al 2.29 6.38 14.29", "Al 6.88 8.01 14.29", "Al 4.61 4.74 14.29", "Al 0.00 3.12 14.29", "Al 4.53 9.65 14.29", "Al 4.89 0.04 14.29", "Al 2.23 11.27 14.29", "Al 2.41 1.61 14.29", "Al 6.80 10.50 15.61", "Al 2.25 8.86 15.67", "Al 4.59 7.23 15.70", "Al 6.91 5.60 15.73", "Al 2.31 3.98 15.78", "Al 4.65 2.36 15.87", "Al 0.14 0.84 15.99", "Al 2.25 11.39 16.88", "Al 4.55 9.77 16.99", "Al 6.89 8.13 17.07", "Al 2.29 6.51 17.14", "Al 4.60 4.89 17.20", "Al 0.01 3.29 17.30", "Al 2.36 1.71 17.47", "Al 4.70 0.10 17.65", "Al 6.87 10.72 18.28", "Al 2.27 9.08 18.43", "Al 4.59 7.45 18.51", "Al 6.91 5.83 18.60", "Al 2.31 4.23 18.70", "Al 4.64 2.62 18.84", "Al 0.04 1.02 19.02", "Al 2.29 11.69 19.53", "Al 4.57 10.05 19.72", "Al 6.89 8.42 19.86", "Al 2.30 6.80 19.97", "Al 4.61 5.18 20.08", "Al 0.02 3.57 20.20", "Al 2.33 1.97 20.37", "Al 4.64 0.35 20.57", "Al 6.89 11.01 21.01", "Al 2.28 9.39 21.20", "Al 4.60 7.78 21.32", "Al 0.00 6.16 21.44", "Al 2.32 4.54 21.56", "Al 4.64 2.92 21.68", "Al 0.03 1.30 21.87", "Al 2.28 11.96 22.31", "Al 4.58 10.35 22.51", "Al 6.90 8.74 22.68", "Al 2.31 7.13 22.81", "Al 4.62 5.51 22.91", "Al 0.02 3.89 23.02", "Al 2.34 2.26 23.17", "Al 4.63 0.63 23.35", "Al 6.88 11.29 23.86", "Al 2.28 9.69 24.04", "Al 4.61 8.09 24.18", "Al 0.01 6.48 24.28", "Al 2.33 4.86 24.37", "Al 4.65 3.24 24.46", "Al 0.05 1.60 24.60", "Al 2.22 12.21 25.23", "Al 4.56 10.60 25.42", "Al 6.91 9.02 25.58", "Al 2.31 7.43 25.68", "Al 4.63 5.80 25.74", "Al 0.03 4.18 25.81", "Al 2.37 2.55 25.89", "Al 4.67 0.92 26.00", "Al 6.78 11.47 26.90", "Al 2.27 9.95 27.01", "Al 4.61 8.33 27.10", "Al 0.01 6.71 27.15", "Al 2.33 5.08 27.18", "Al 4.66 3.45 27.21", "Al 0.12 1.81 27.27"]}, "notes_on_the_results": {"doubts": ["With all its atoms free, the cleaved cell's thin grains or its second boundary changed, and r²SCAN's work of separation was 1.47 J/m². So the half of it around that boundary was held, which can leave the work a few per cent high.", "On the final mesh the cleaved cell has a force of 0.2 eV/Å left, counting its held atoms.", "The grains are distorted even in their middles (an atom's neighbours lie up to 0.18 Å from their places), so the two boundaries interact. ", "Its other forms may differ from it only in their grains' thickness."]}, "run_times": ["search for the boundary's low forms, on the learned potential NEP89 (in LAMMPS) and the learned potential PET-MAD, 4 runs: 526 to 1,978 s each on 16 vCPUs (AMD EPYC, Intel Xeon).", "r²SCAN relaxation of the bulk, in our DFT code (1 atoms): 8 s on 16 vCPUs (AMD EPYC).", "r²SCAN relaxation of one form of the boundary, with single points of it and of the perfect crystal, in our DFT code, 4 runs (148 to 152 atoms): 198 to 481 s each on 32 vCPUs (AMD EPYC 9755, Intel Xeon).", "r²SCAN single points of the bicrystal and the perfect crystal, in our DFT code, 2 runs (148 to 150 atoms): 260 to 341 s each on 32 vCPUs (AMD EPYC 9755, Intel Xeon).", "search for the weakest cut, on the learned potential PET-MAD, 2 runs (150 atoms): 93 to 147 s each on 16 vCPUs (Intel Xeon).", "r²SCAN relaxation and single point of the cleaved cell, in our DFT code, 4 runs (150 atoms): 285 to 684 s each on 32 vCPUs (AMD EPYC 9755, Intel Xeon).", "PBEsol relaxation of the bulk, in our DFT code (1 atoms): 8 s on 16 vCPUs (AMD EPYC).", "PBEsol single points of the bicrystal and the perfect crystal, in our DFT code (150 atoms): 186 s on 32 vCPUs (Intel Xeon).", "PBEsol single point of the cleaved cell, in our DFT code (150 atoms): 240 s on 32 vCPUs (Intel Xeon).", "RPBE relaxation of the bulk, in our DFT code (1 atoms): 9 s on 16 vCPUs (AMD EPYC).", "RPBE single points of the bicrystal and the perfect crystal, in our DFT code (150 atoms): 113 s on 32 vCPUs (Intel Xeon).", "RPBE single point of the cleaved cell, in our DFT code (150 atoms): 257 s on 32 vCPUs (AMD EPYC 9755).", "search for the perfect crystal's weakest flat cut, on the learned potential PET-MAD (75 atoms): 35 s on 8 vCPUs (AMD EPYC).", "r²SCAN relaxation and single point of the cleaved cell, in our DFT code (75 atoms): 243 s on 16 vCPUs (Intel Xeon)."]}